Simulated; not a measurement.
{"formula": "C2H6N4O4PRb", "space_group": "Fdd2", "property": "spin–orbit splittings at the band edges", "method": {"name": "r²SCAN with spin–orbit coupling", "program": "dft", "known_error": "In our tests on 11 semiconductors with no atom heavier than tellurium, r²SCAN's split-off energies were typically 5% under the measured ones (in Carrier and Wei, arXiv:cond-mat/0403409), while its gaps are usually too narrow, and its spin splittings have had only one test against measurement (Sakano et al., arXiv:1205.3005)."}, "notes": ["The bands, and so the gap, were made self-consistent with spin–orbit coupling, with no atom moved.", "Coordinates of k are in the reciprocal axes of the conventional cell.", "The remaining notes are on the crystal's structure and ground state.", "The gap in r²SCAN+rVV10 is typically 20 to 30% too narrow, by our tests."], "structure": {"cell": {"a": 10.609, "b": 12.538, "c": 11.061}, "sites": [["Rb", "8a", 0, 0, -0.0008], ["C", "16b", 0.0845, 0.1375, 0.7157], ["P", "8a", 0, 0, 0.3196], ["O", "16b", 0.0129, 0.3608, 0.2801], ["O", "16b", 0.0295, 0.1008, 0.253], ["N", "16b", 0.0984, 0.2978, 0.9512], ["N", "16b", 0.1247, 0.229, 0.6607], ["H", "16b", 0.0312, 0.2929, 0.8866], ["H", "16b", 0.0715, 0.2941, 0.6839], ["H", "16b", 0.1113, 0.4792, 0.2317]], "relaxed_in": "r²SCAN+rVV10", "starting_structure": "a calculated one from the Materials Project"}, "values": {"r²SCAN_gap_without_the_coupling_eV": 5.96, "r²SCAN_gap_with_the_coupling_eV": 5.96, "valence_top_at": "near k = (0, 0, 0.83)", "conduction_bottom_at": "near k = (0.69, 0.73, 0.02)", "valence_spin_splitting_meV": 0, "conduction_spin_splitting_meV": 1}, "ground_state": {"method": "r²SCAN+rVV10", "program": "dft", "energy_above_hull_meV_per_atom": 21, "magnetic_order": "none"}, "notes_on_the_results": {"notes": ["Without the coupling, neither edge is a threefold level that lies clear of the other bands, so no split-off energy is given.", "Spins at the valence edge: the band's two branches lie within 1 meV of each other. The edge lies 0.095 Å⁻¹ from the zone-boundary point k = (0, 0, 1), where time reversal makes them meet, and 9.1 meV higher than the band there. That is more than the splitting, so the edge has been moved by something else, and no linear coefficient describes it.", "Spins at the conduction edge: the band's two branches lie 1.3 meV apart. The edge is a valley away from the k-points at which time reversal makes them meet, so it has no linear coefficient."]}, "run_times": {"this_property": ["r²SCAN single point (36 atoms, 3×3×3 k-mesh): 17 s on 4 vCPUs (AMD EPYC).", "r²SCAN single point (36 atoms, 5×5×5 k-mesh): 11 s on 16 vCPUs (AMD EPYC).", "r²SCAN single point with band energies, 3 runs (36 atoms, 3×3×3 k-mesh): from 10 s (bands at 15 k-points) to 18 s (bands at 43 k-points) on 16 vCPUs (AMD EPYC), summing to 39 s.", "r²SCAN+SOC single point with band energies (36 atoms, 3×3×3 k-mesh, with a search for the band edges over many further k-points): 68 s on 16 vCPUs (AMD EPYC).", "Together these used 33 vCPU-minutes."]}}